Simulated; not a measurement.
{"formula": "CrGe2F6", "space_group": "C2/c", "property": "altermagnetism and spin splitting", "method": {"name": "r²SCAN+U+rVV10 (U = 1 eV on Cr)", "program": "dft", "known_error": "Its classing of a given order agreed with a second analysis for all 137 antiferromagnets in our tests, so it is as sure as the calculated order and structure."}, "notes": ["The remaining notes are on the crystal's structure and ground state.", "In our tests on five chlorides and bromides, the gap in r²SCAN with a U was up to 1.5 eV too narrow. We have tested no fluoride, whose gap may be several eV too narrow.", "r²SCAN+U+rVV10 can choose the wrong magnetic order, or give one to a crystal that really has none."], "caution": "The crystal's structure or ground state is in some doubt; see the notes after the results.", "values": {"is_altermagnet": false, "largest_spin_moment_within_a_sphere_μB": 3.09}, "structure": {"cell": {"a": 10.128, "b": 12.084, "c": 5.522, "beta": 119.03}, "sites": [["Cr", "4e", 0, 0.0907, 0.25], ["Ge", "8f", 0.175, 0.3829, 0.6702], ["F", "8f", 0.1126, 0.0788, 0.0401], ["F", "8f", 0.1415, 0.4806, 0.0147], ["F", "8f", 0.2066, 0.1424, 0.5223]], "relaxed_in": "r²SCAN+U+rVV10 (U = 1 eV on Cr)", "starting_structure": "a calculated one from the Alexandria database"}, "ground_state": {"method": "r²SCAN+U+rVV10", "program": "dft", "energy_above_hull_meV_per_atom": 202, "magnetic_order": "antiferromagnetic"}, "notes_on_the_results": {"notes": ["In the calculated order, spins are parallel out to 5.52 Å, and opposed in all of the Cr–Cr pairs at 5.88 Å and in all at 7.85 Å. The real crystal's pattern can be another.", "It isn't an altermagnet, since a translation takes one spin's atoms to the other's, which makes the two spins' bands the same at every k-point. None of the orders that were searched is one.", "The remaining notes are on the crystal's structure and ground state.", "Another structure of this formula, one from Alexandria in space group P-1, lies 71 meV per atom below the crystal."]}}